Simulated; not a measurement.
{"material": "amorphous Zr₇₁Sr₂₀Hf₉ oxide", "family": "amorphous high-κ oxides", "design": {"base": "Zr", "second": "Sr", "second_percent": 20, "third": "Hf", "third_percent": 9, "fourth": null, "fourth_percent": 0, "nitrogen": 0}, "nominal_atomic_percent": {"Hf": 3.21, "O": 64.29, "Sr": 7.14, "Zr": 25.36}, "method": "One cell of this glass, which learned potentials quenched from the melt and DFT then relaxed. One cell's values scatter about the glass's. Springs kept the hot anions from pairing. So fast a quench leaves more disorder than a real glass has, and the composition may really crystallise or unmix. VASP then calculated the cells in r²SCAN+rVV10 at one k-point, without spin. A cell counts as relaxed if no force is over 0.15 eV/Å. A learned potential proposes how the ions follow a strain or a field, and directions in which it slides are pinned. That can leave one cell's modulus a fifth too high. The moduli are Voigt's averages, an upper bound. Neighbours are counted within 1.32 times the cation's usual distance to its three nearest anions, and their means are over the cations. The mean bond length averages each kind of bond's median. The formation energy is from the elements' crystals and molecules, whose runs had their own cutoff and k-meshes, with no correction. The electrons' responses are plain r²SCAN's. The spectrum is of independent electrons on a finer mesh, with the empty bands raised by HSE06's shift. Tauc's line is fitted where α is 30,000 to 200,000 per cm, and no gap is given where it ends well below the cells' lowest transitions. The index is at 633 nm, from ε∞ in a finite field, with that spectrum's dispersion.", "check_against_measurements": {"summary": "Against measurements on dense films and bulk glasses of oxides and oxynitrides, this method's mean error, and its root-mean-square error in a change, were: density 1% low and 5% (45 cases); Young's modulus 18% low and 21% (29 cases); index 1% high and 3% (34 cases); dielectric constant κ 3% low and 37% (76 cases); Tauc gap 13% low and 23% (31 cases, and 1 with no value). Over amorphous materials of all sorts, they were 1% high and 2% for 50 bond lengths, and 1% high and 13% for 53 coordination numbers. No formation energy or thermal conductivity was compared.", "properties": {"density": {"bar": "met", "least_change_taken_as_resolved": "12%"}, "Young's modulus": {"bar": "missed, with an error in a change of 21% (23% among films), against a bar of 11% and 64% for predicting no change", "least_change_taken_as_resolved": "26%"}, "refractive index": {"bar": "missed, with an error in a change of 4.1% among films, against a bar of 3.5% and 19% for predicting no change", "least_change_taken_as_resolved": "7%"}, "dielectric constant κ": {"bar": "missed, with an error in a change of 37% (45% among films), against a bar of 15% and 90% for predicting no change", "least_change_taken_as_resolved": "57%"}, "Tauc gap": {"bar": "missed, with an error in a change of 23%, against a bar of 9% and 39% for predicting no change", "least_change_taken_as_resolved": "26%"}, "mean bond length": {"bar": "missed, with an error in a change of 2.7% among films, against a bar of 2% and 22% for predicting no change", "least_change_taken_as_resolved": "4%"}, "mean coordination number": {"bar": "missed, with an error in a change of 13% (15% among films), against a bar of 10% and 69% for predicting no change", "least_change_taken_as_resolved": "17%"}}}, "known_limit": "In the comparison with measurements, five of nine films with much La or Zr had a calculated κ of 1.6 to 1.8 times the measured one, though two of LaLuO₃ had a third too little. So a rise in κ that comes from adding either may not be real.", "atoms_in_the_cell": {"Hf": 3, "O": 63, "Sr": 7, "Zr": 25}, "density_g_per_cm3": 5.482, "youngs_modulus_gpa": 102.568, "mean_coordination": 6.571, "mean_bond_length_angstrom": 2.226, "formation_energy_ev_per_atom": -3.598, "bulk_modulus_gpa": 93.405, "shear_modulus_gpa": 38.94, "failures": [], "structure_from_the_learned_potential": {"cubic_cell_side_angstrom": 11.036, "positions_angstrom": {"Hf": [[9.437, 8.06, 10.675], [2.927, 2.685, 3.379], [10.785, 2.505, 5.613]], "O": [[2.307, 7.648, 9.836], [7.988, 3.757, 1.725], [5.788, 10.271, 1.878], [3.221, 8.282, 7.214], [7.134, 3.806, 8.674], [10.634, 7.925, 7.079], [4.349, 10.914, 8.595], [2.8, 9.49, 1.386], [8.121, 9.513, 0.258], [3.301, 2.64, 1.282], [8.508, 5.884, 6.832], [6.351, 7.564, 1.448], [4.932, 8.51, 10.192], [1.549, 6.203, 7.388], [10.816, 0.546, 4.777], [0.471, 0.69, 1.298], [8.47, 8.543, 3.983], [8.874, 7.375, 1.633], [0.624, 1.292, 7.193], [1.726, 1.591, 9.756], [1.916, 3.636, 8.104], [10.576, 4.964, 8.734], [0.96, 3.34, 2.574], [6.052, 6.185, 8.975], [3.05, 4.757, 2.795], [3.015, 9.673, 5.142], [8.398, 7.778, 8.992], [0.871, 6.617, 2.27], [0.534, 9.043, 4.177], [9.393, 2.593, 4.28], [7.25, 1.213, 9.984], [2.208, 0.453, 3.452], [6.667, 1.341, 6.903], [4.471, 2.681, 9.816], [9.018, 10.769, 2.598], [5.505, 4.624, 0.597], [4.416, 3.055, 7.27], [9.853, 5.336, 3.352], [3.487, 0.888, 6.446], [8.426, 5.782, 10.76], [0.084, 6.855, 10.692], [0.45, 4.414, 5.657], [2.456, 6.086, 5.007], [6.871, 5.597, 3.31], [10.603, 2.82, 10.732], [6.804, 2.796, 4.562], [4.56, 8.474, 3.296], [1.627, 4.458, 11.013], [4.273, 5.601, 7.21], [4.026, 3.671, 4.871], [8.79, 10.455, 7.09], [10.917, 8.94, 1.623], [4.59, 1.508, 3.471], [1.791, 2.453, 5.109], [5.782, 8.647, 7.441], [9.606, 2.97, 7.222], [5.493, 10.74, 5.086], [1.166, 9.904, 6.902], [3.378, 6.852, 1.166], [9.792, 1.095, 8.932], [0.04, 6.751, 4.948], [3.605, 5.487, 9.708], [10.463, 9.578, 9.81]], "Sr": [[8.162, 0.487, 4.851], [8.046, 8.261, 6.433], [9.347, 0.618, 0.202], [6.662, 9.91, 9.339], [10.297, 4.854, 0.939], [4.672, 6.223, 4.131], [5.769, 2.057, 0.833]], "Zr": [[7.623, 9.159, 2.163], [5.251, 2.033, 5.494], [1.067, 5.212, 3.7], [7.957, 5.764, 8.814], [1.735, 0.297, 5.537], [4.6, 8.538, 1.14], [5.089, 4.309, 8.744], [3.372, 1.621, 8.514], [10.509, 5.87, 6.807], [7.074, 5.692, 1.29], [0.076, 10.644, 2.912], [7.93, 1.935, 8.271], [10.526, 10.396, 7.991], [1.434, 5.831, 9.406], [2.775, 4.502, 6.427], [1.339, 2.309, 0.629], [8.167, 4.054, 3.658], [10.187, 7.588, 3.265], [0.096, 2.74, 8.753], [1.578, 7.984, 0.793], [4.133, 10.41, 3.51], [4.231, 7.362, 8.707], [4.407, 9.931, 6.766], [3.49, 4.817, 0.793], [1.446, 8.064, 5.984]]}}, "structure_relaxed_by_dft": {"cubic_cell_side_angstrom": 11.036, "positions_angstrom": {"Hf": [[9.418, 8.037, 10.673], [2.929, 2.678, 3.387], [10.791, 2.513, 5.629]], "O": [[2.311, 7.644, 9.83], [8.017, 3.78, 1.73], [5.772, 10.276, 1.849], [3.233, 8.268, 7.197], [7.138, 3.798, 8.67], [10.624, 7.941, 7.077], [4.358, 10.91, 8.595], [2.815, 9.494, 1.423], [8.118, 9.501, 0.259], [3.295, 2.649, 1.285], [8.508, 5.882, 6.808], [6.353, 7.562, 1.445], [4.957, 8.507, 10.183], [1.543, 6.207, 7.391], [10.81, 0.555, 4.777], [0.476, 0.68, 1.287], [8.472, 8.557, 3.99], [8.875, 7.372, 1.642], [0.621, 1.295, 7.183], [1.72, 1.591, 9.757], [1.898, 3.65, 8.115], [10.544, 4.988, 8.747], [0.954, 3.338, 2.582], [6.063, 6.171, 8.972], [3.044, 4.762, 2.8], [3.015, 9.662, 5.129], [8.39, 7.771, 8.974], [0.871, 6.633, 2.273], [0.558, 9.064, 4.189], [9.376, 2.6, 4.318], [7.252, 1.207, 9.982], [2.194, 0.463, 3.449], [6.671, 1.352, 6.897], [4.457, 2.69, 9.827], [9.007, 10.777, 2.593], [5.507, 4.626, 0.624], [4.407, 3.038, 7.273], [9.864, 5.354, 3.354], [3.479, 0.88, 6.442], [8.439, 5.811, 10.758], [0.084, 6.865, 10.699], [0.449, 4.429, 5.661], [2.457, 6.099, 5.01], [6.888, 5.616, 3.327], [10.595, 2.814, 10.743], [6.782, 2.819, 4.546], [4.61, 8.465, 3.295], [1.621, 4.462, 11.013], [4.267, 5.592, 7.207], [4.02, 3.667, 4.87], [8.781, 10.448, 7.09], [10.914, 8.947, 1.635], [4.586, 1.495, 3.462], [1.792, 2.469, 5.12], [5.781, 8.636, 7.423], [9.602, 2.976, 7.234], [5.49, 10.741, 5.086], [1.191, 9.907, 6.919], [3.36, 6.857, 1.151], [9.801, 1.086, 8.931], [0.046, 6.763, 4.951], [3.612, 5.484, 9.709], [10.45, 9.56, 9.81]], "Sr": [[8.167, 0.475, 4.855], [8.021, 8.251, 6.414], [9.351, 0.596, 0.19], [6.689, 9.9, 9.318], [10.297, 4.853, 0.935], [4.69, 6.22, 4.176], [5.757, 2.011, 0.839]], "Zr": [[7.61, 9.162, 2.165], [5.255, 2.018, 5.494], [1.071, 5.225, 3.692], [7.981, 5.745, 8.8], [1.724, 0.288, 5.537], [4.608, 8.531, 1.124], [5.094, 4.307, 8.736], [3.369, 1.609, 8.514], [10.515, 5.896, 6.805], [7.085, 5.696, 1.295], [0.077, 10.65, 2.91], [7.937, 1.935, 8.272], [10.527, 10.375, 7.989], [1.428, 5.829, 9.407], [2.754, 4.492, 6.422], [1.339, 2.305, 0.632], [8.172, 4.064, 3.673], [10.186, 7.592, 3.27], [0.089, 2.743, 8.769], [1.575, 7.993, 0.796], [4.122, 10.394, 3.49], [4.243, 7.353, 8.7], [4.405, 9.93, 6.755], [3.491, 4.815, 0.79], [1.464, 8.072, 5.974]]}}, "run_times": ["melt and quench on the learned potential PET-MAD-S 1.6 (with VASP's single points, to correct its pressure), 6 runs (98 to 101 atoms): 7,107 to 9,900 s each on 4 vCPUs (AMD EPYC).", "r²SCAN+rVV10 relaxation in VASP, 6 runs (98 to 101 atoms): 303 to 739 s each on 16 vCPUs (AMD EPYC, Intel Xeon).", "r²SCAN response to a field in VASP, 4 runs (98 to 101 atoms): 1,187 to 2,457 s each on 16 vCPUs (AMD EPYC, Intel Xeon).", "r²SCAN+rVV10 force constants in VASP, 4 runs (98 to 101 atoms): 418 to 804 s each on 16 vCPUs (AMD EPYC, Intel Xeon).", "r²SCAN+rVV10 elastic constants in VASP, 6 runs (98 to 101 atoms): 769 to 1,696 s each on 16 vCPUs (AMD EPYC, Intel Xeon).", "HSE06 levels in VASP, 4 runs (98 to 101 atoms): 269 to 376 s each on 16 vCPUs (AMD EPYC).", "r²SCAN optical spectrum in VASP, 4 runs (98 to 101 atoms): 855 to 1,214 s each on 16 vCPUs (AMD EPYC)."]}